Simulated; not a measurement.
{"formula": "SrS3O10", "space_group": "P2_1/c", "property": "electric field gradients and quadrupole couplings", "method": {"name": "r²SCAN", "program": "dft", "known_error": "In our tests on 74 crystals, 83 quadrupole couplings of various elements lay typically 10% from the measured ones, and within 25% four times in five, though small ones can be far off."}, "notes": ["The gradients are for atoms at rest. Vzz is the tensor's principal value of largest size. A coupling is the size of eQVzz/h, for the isotope's tabulated quadrupole moment Q (Stone, IAEA, INDC(NDS)-0833, 2021). A site's number counts its element's sites in the structure's order.", "The remaining notes are on the crystal's structure and ground state.", "The gap in r²SCAN is typically 20 to 30% too narrow, by our tests."], "caution": "Some of these results are doubtful; see the notes after them.", "values": {"sites": {"Sr": {"Vzz_1e21_V_per_m2": 2.51, "asymmetry": 0.85, "isotope": "87Sr", "quadrupole_coupling_size_MHz": 18.5, "highest_NQR_line_MHz": 2.9}, "S1": {"Vzz_1e21_V_per_m2": 9.46, "asymmetry": 0.13, "isotope": "33S", "quadrupole_coupling_size_MHz": 15.9, "highest_NQR_line_MHz": 7.96}, "S2": {"Vzz_1e21_V_per_m2": 9.71, "asymmetry": 0.01, "isotope": "33S", "quadrupole_coupling_size_MHz": 16.3, "highest_NQR_line_MHz": 8.15}, "S3": {"Vzz_1e21_V_per_m2": -6.63, "asymmetry": 0.42, "isotope": "33S", "quadrupole_coupling_size_MHz": 11.1, "highest_NQR_line_MHz": 5.73}, "O1": {"Vzz_1e21_V_per_m2": 13.0, "asymmetry": 0.3, "Vzz_axis": "towards a neighbouring S", "isotope": "17O", "quadrupole_coupling_size_MHz": 8.03, "highest_NQR_line_MHz": 2.37}, "O2": {"Vzz_1e21_V_per_m2": 13.0, "asymmetry": 0.31, "Vzz_axis": "towards a neighbouring S", "isotope": "17O", "quadrupole_coupling_size_MHz": 8.06, "highest_NQR_line_MHz": 2.37}, "O3": {"Vzz_1e21_V_per_m2": 13.1, "asymmetry": 0.31, "Vzz_axis": "towards a neighbouring S", "isotope": "17O", "quadrupole_coupling_size_MHz": 8.08, "highest_NQR_line_MHz": 2.38}, "O4": {"Vzz_1e21_V_per_m2": 12.9, "asymmetry": 0.35, "Vzz_axis": "towards a neighbouring S", "isotope": "17O", "quadrupole_coupling_size_MHz": 8.0, "highest_NQR_line_MHz": 2.34}, "O5": {"Vzz_1e21_V_per_m2": 16.6, "asymmetry": 0.73, "Vzz_axis": "at 24° to its shortest bond (to S)", "isotope": "17O", "quadrupole_coupling_size_MHz": 10.3, "highest_NQR_line_MHz": 2.84}, "O6": {"Vzz_1e21_V_per_m2": 12.4, "asymmetry": 0.1, "Vzz_axis": "towards a neighbouring S", "isotope": "17O", "quadrupole_coupling_size_MHz": 7.7, "highest_NQR_line_MHz": 2.31}, "O7": {"Vzz_1e21_V_per_m2": 13.1, "asymmetry": 0.34, "Vzz_axis": "towards a neighbouring S", "isotope": "17O", "quadrupole_coupling_size_MHz": 8.08, "highest_NQR_line_MHz": 2.37}, "O8": {"Vzz_1e21_V_per_m2": 17.4, "asymmetry": 0.65, "Vzz_axis": "at 22° to its shortest bond (to S)", "isotope": "17O", "quadrupole_coupling_size_MHz": 10.8, "highest_NQR_line_MHz": 3.02}, "O9": {"Vzz_1e21_V_per_m2": 13.2, "asymmetry": 0.34, "Vzz_axis": "towards a neighbouring S", "isotope": "17O", "quadrupole_coupling_size_MHz": 8.15, "highest_NQR_line_MHz": 2.39}, "O10": {"Vzz_1e21_V_per_m2": 12.8, "asymmetry": 0.12, "Vzz_axis": "towards a neighbouring S", "isotope": "17O", "quadrupole_coupling_size_MHz": 7.89, "highest_NQR_line_MHz": 2.36}}}, "structure": {"cell": {"a": 8.759, "b": 9.324, "c": 13.391, "beta": 128.82}, "sites": [["Sr", "4e", 0.2273, 0.2236, 0.0245], ["S", "4e", 0.0505, 0.0783, 0.2128], ["S", "4e", 0.2967, 0.62, 0.1339], ["S", "4e", 0.3438, 0.6638, 0.4954], ["O", "4e", 0.0094, 0.5709, 0.6776], ["O", "4e", 0.104, 0.6619, 0.0854], ["O", "4e", 0.1057, 0.1607, 0.149], ["O", "4e", 0.1555, 0.109, 0.3459], ["O", "4e", 0.1776, 0.646, 0.3478], ["O", "4e", 0.3179, 0.5637, 0.5647], ["O", "4e", 0.3251, 0.0302, 0.6272], ["O", "4e", 0.3101, 0.679, 0.0168], ["O", "4e", 0.4555, 0.6924, 0.2481], ["O", "4e", 0.4772, 0.1623, 0.9865]], "relaxed_in": "r²SCAN", "starting_structure": "a guess, made by putting other elements into another crystal's structure, and relaxing or resizing it with learned potentials"}, "ground_state": {"method": "r²SCAN", "program": "dft", "energy_above_hull_meV_per_atom": 0, "magnetic_order": "none"}, "notes_on_the_results": {"notes": ["By Löwdin's projections, O5's p orbital along the axis of Vzz holds 1.36 electrons, and the two across it 1.77 each on average; O8's p orbital along the axis of Vzz holds 1.36 electrons, and the two across it 1.78 each on average; O9's p orbital along the axis of Vzz holds 1.45 electrons, and the two across it 1.76 each on average. These counts move charge from anions to cations, so they compare only between sites with like neighbours, and to about 0.03 electron. In our tests such counts followed large changes of a gradient, but not always those of about 10%.", "Where the asymmetry is near 1, Vzz's sign and axis say little."]}, "run_times": {"this_property": ["r²SCAN single point with electric field gradients (56 atoms, 54 k-points): 25 s on 16 vCPUs (AMD EPYC).", "r²SCAN single point (56 atoms, 54 k-points): 44 s on 16 vCPUs (AMD EPYC).", "Together these used 18 vCPU-minutes."]}}